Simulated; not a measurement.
{"fragment": "CH2CC", "formula": "C3H2", "face": "Mo(321)", "about": "Part of a network of reactions for the thermal atomic layer deposition of Mo on itself. The slab was cut from the crystal at rev-vdW-DF2's lattice (a = 3.149 Å), and is 8.2 Å thick, with its lowest 45% of atoms held. It has narrow (110) terraces, between close-packed steps. In rev-vdW-DF2's tests of this slab with Cl, CO and an adatom, a finer k-mesh than the energies' moved an energy of adsorption by up to 0.02 eV (0.9%), a wider cell (where the site was the same) by 0.010 eV (0.5%), and more held layers by 0.007 eV (0.4%), where the percentages are of those energies' mean size.", "method": "Plane-wave PAW DFT. rev-vdW-DF2 made the structures and vibrations, from starts that learned potentials proposed, and r²SCAN+rVV10, optB88-vdW and RPBE are single points on those structures. optB88-vdW is close kin to rev-vdW-DF2, so their agreement shows little, and RPBE has no dispersion, so it binds large fragments too weakly. A star marks what is adsorbed. Each fragment is alone in its cell on a clean face, where a film that grows is crowded and rough. Energies are electronic, with no zero-point energy unless they say so. The slab is Mo66, with its lowest 30 atoms held, in a cell of 1.11 nm² by 25 Å, with a dipole correction. Its k-mesh is 2×2 shifted for structures and 3×3 for energies, which are extrapolated from a Gaussian smearing of 0.2 eV. Each energy had a search for lower electronic states. rev-vdW-DF2's also tested for a magnet, and the other methods have spin only where it found one. Free molecules and solids were relaxed in rev-vdW-DF2 too, in cells and meshes of their own, and each method has one cutoff for them and the slab. Atoms count as bonded within 1.22 times the sum of their covalent radii plus 0.1 Å, and hollows of different stacking aren't told apart. Wavenumbers are with the slab held still, so by the reduced mass the stretch of a bond to one of its atoms is too low, by up to about half where that atom is much the lighter.", "search": "The learned potential PET-MAD relaxed 112 starts, which were made by docking it at random sites. It then tried 64 changes to the lowest. Another learned potential relaxed 144 more starts. DFT relaxed 5 of the proposed structures.", "known_errors": ["Against 9 binding energies of H, O and small molecules on Ru, Rh and Ir, derived from measurements, the mean absolute error was 0.33 eV (29% of the mean size) in rev-vdW-DF2, 0.49 (43%) in r²SCAN+rVV10, 0.33 (29%) in optB88-vdW and 0.29 (25%) in RPBE. In rev-vdW-DF2, all of them were too strong. RPBE's error is mostly that of NH₃ and two alkanes, which it binds too weakly or not at all. In rev-vdW-DF2, 7 differences between them of over 0.2 eV (0.61 on average) were 25% off, and 100% had the right sign. So rev-vdW-DF2 missed our pass mark (0.2 eV and 25%, with differences under 50% off and 85% right in sign). Trends between faces are barely tested. No measured case had a halogen, a precursor or a large ligand, or was on Mo or a compound.", "A random 75 early fragments were searched again, about three times as hard and from another seed. In rev-vdW-DF2 that found a state over 0.1 eV lower (3% of a mean formation energy) in 6 of them, by at most 0.8 eV. The larger ones among them had had about 50 to 65 starts on PET-MAD, where later ones have 112."], "formation_energy_eV": {"reaction": "3 CH4(g) → CH2CC* + 5 H2(g)", "rev-vdW-DF2": 2.09, "r²SCAN+rVV10": 2.33, "optB88-vdW": 2.17, "RPBE": 3.1, "range": "1.01 eV, 42% of their mean size (0.24 eV without RPBE)", "signs": "agree"}, "in_rev-vdW-DF2": {"bonded": "C to 4 Mo; C to 3 Mo; C to 1 Mo", "bonds_to_the_slab_Å": {"C1–Mo(s)": [2.07, 2.19, 2.41, 2.56], "C2–Mo(s)": [2.14, 2.36, 2.58], "C3–Mo(s)": [2.24]}, "own_bonds_Å": {"C1–C2": 1.41, "C2–C3": 1.43, "C3–H4": 1.1, "C3–H5": 1.1}, "bader_charge_e": -1.45, "bader_charges_e": {"C1": -0.81, "C2": -0.46, "C3": -0.23, "H4": 0.03, "H5": 0.03}, "work_function_eV": {"clean": 4.45, "with_it": 4.45}, "d_band_centre_of_the_bonded_atoms_when_clean_eV": -0.19, "largest_move_of_a_slab_atom_Å": 0.17, "wavenumbers_cm-1": "126 170 287 332 395 423 534 560 800 940 1017 1331 1387 2945 3023", "poses_and_their_eV_above_it_on_the_structures_mesh": [["C to 4 Mo; C to 3 Mo; C to 1 Mo", 0.0], ["C to 4 Mo; C to 3 Mo; C to 2 Mo", 0.27], ["C to 3 Mo; C to 4 Mo; C to 1 Mo", 0.31], ["C to 4 Mo; C to 3 Mo; C to 2 Mo", 0.37], ["C to 3 Mo (×3)", 0.38]], "structure_Å": "C1 0.00 0.00 0.25; C2 -1.15 -0.35 0.99; C3 -2.09 0.32 1.83; H4 -2.52 -0.27 2.65; H5 -1.95 1.39 2.06; Mo(s) 0.78 -1.52 -1.44; Mo(s) -1.28 0.38 -1.49; Mo(s) 1.64 0.89 -0.64; Mo(s) -1.19 -2.26 0.01; Mo(s) -3.34 -0.34 0.10"}, "run_times": ["a search for a fragment's poses with the learned potential PET-MAD (71 atoms): 336 s on 16 vCPUs (Intel Xeon).", "relaxations with a learned potential, and not DFT (71 atoms): 16 s on one shared H100.", "rev-vdW-DF2 relaxation of a slab, 6 runs (66 to 71 atoms): 29 to 155 s each on 16 vCPUs (AMD EPYC, Intel Xeon).", "rev-vdW-DF2 single point on a slab, with a search for lower electronic states, 3 runs (66 to 71 atoms): 16 to 486 s each on 16 vCPUs (AMD EPYC, Intel Xeon).", "r²SCAN+rVV10 single point on a slab, with a search for lower electronic states, 2 runs (66 to 71 atoms): 117 to 819 s each on 16 vCPUs (AMD EPYC, Intel Xeon).", "optB88-vdW single point on a slab, with a search for lower electronic states, 2 runs (66 to 71 atoms): 36 to 51 s each on 16 vCPUs (AMD EPYC).", "RPBE single point on a slab, with a search for lower electronic states, 2 runs (66 to 71 atoms): 34 to 93 s each on 16 vCPUs (AMD EPYC, Intel Xeon).", "rev-vdW-DF2 force constants of an adsorbate by finite differences in the DFT code (71 atoms): 623 s on 16 vCPUs (AMD EPYC)."]}